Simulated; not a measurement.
{"property": "hyperfine couplings of a paramagnetic defect, as ESR and ENDOR would see them", "host": "rutile GeO₂", "formula": "GeO2", "defect": "As on a site of Ge next to an interstitial H", "symbol": "As_Ge–H_i", "charge": 1, "spin_S": "1/2", "method": "Every coupling is calculated by DFT, and not measured, in the plane-wave PAW program VASP 6.6.1 (a patched build), with the tensors as in Szász, Hornos, Marsman and Gali (Phys. Rev. B 88, 075202). Each is under its method's name: the screened hybrid HSE06; DD-PBE0, an unscreened hybrid with a share of 1/ε∞ = 0.249 of exact exchange (with ε∞ from r²SCAN in our DFT code); the meta-GGA r²SCAN; or the GGA PBEsol. With less exact exchange a trapped carrier tends to spread further. The cell has 144 sites, on r²SCAN's lattice from our DFT code, with one mean-value k-point, a cutoff of 400 eV and the PAW files As_GW, Ge_d_GW, H and O. The starting structure and the spin came from an earlier search over sites, shapes and spins, in r²SCAN and HSE06 in our DFT code. HSE06 relaxed it at that spin, aiming at forces under 0.05 eV/Å. Each method was then made self-consistent at that one structure and spin, from HSE06's orbitals. To show the one k-point's error, which is probably smaller in the hybrids, PBEsol was also run on a 2×2×2 Monkhorst–Pack mesh. The contact term includes VASP's perturbative term for the core's polarisation at O, which VASP finds with a GGA's potential in every method. It leaves out the frozen core's polarisation at As and Ge. The calculation is scalar-relativistic, with no spin–orbit coupling, and so has no g shift and no orbital term. It has no vibrations either. Nuclear spins, moments and abundances are from EasySpin's table, after Stone (IAEA INDC(NDS)-0658 and 0650).", "lab_check": "For nuclei other than transition-metal guests' own, the method passed its check against 73 measured couplings of 45 centres: HSE06's median error in a coupling's size was 7%, with 65 within 30%. DD-PBE0's was 7%, r²SCAN's 10% and PBEsol's 19%. HSE06's median error in 16 measured quadrupole couplings' sizes was 8%, and 58 of 71 centres had the point group of their source's model. Signs weren't checked, and many of the measured values were read from abstracts or from others' tables. Another 8 measured centres have no finished calculation.", "known_error": "In tests in HSE06 on a few centres, the largest coupling of the atom with the most spin changed by up to 7% in a cell twice as large (5 centres, in SiC, AlN, Si₃N₄ and HfO₂), by up to 3% with a higher cutoff and finer grids (9 centres), and by under 1% when relaxed further (10). In the first two of those tests, weaker couplings changed by up to 11% and 6%. All of those were at the Γ point. For five more centres in smaller cells of InGaZnO₄, In₂O₃ and ZnO, three of them at a mean-value point, the higher cutoff and finer grids changed none by over 4%. In narrower gaps the spin reaches further, and the errors are larger: for Se⁺ in Si, in PBEsol, 512 sites on a mesh changed the nearest Si's coupling by about 20%, and a weaker one by over a factor of two. Each PAW file was tested on a few small radicals or free ions, against all-electron X2C in PySCF in the same functional, with the coupling's operator by our own code. Each isotope below has VASP's error in a for the worst test with s-like spin, and for the worst with pure p or d spin, whose a comes from polarisation alone, where there was such a test. Those errors are percentages of the all-electron HSE06 value, and a positive one lies on the side away from zero. With p or d spin, much of r²SCAN's and PBEsol's difference from HSE06 in a is this error in the core's treatment, so b and the atoms' spins compare the functionals more fairly. The field gradients weren't tested in that way. Quadrupole couplings of B, Zn, Ga, Ge and In may be somewhat off. Searching 61 defects again, with three times the random moves, found a lower state at 7 of their 183 stable charges (4%).", "definitions": "Couplings are for H = S·A·I, with the state's whole spin S, and include the sign of the isotope's magnetic moment. The isotropic part a is the contact term. The axial part b is half of the dipolar principal value of largest size, so an axial tensor has a + 2b along its axis and a − b across it. At g = 2, 28.0 MHz splits a line by 1 mT. Vzz is the electric field gradient's principal value of largest size, and η is |Vxx − Vyy|/|Vzz|. In the methods other than HSE06, b and Vzz are from the principal values whose axes lie nearest to HSE06's. An atom's spin is the net spin, in electrons, of all the space that is nearer to it than to any other atom, so a vacancy's is shared among its neighbours. The parts by angular momentum are those within its PAW sphere, which misses much of a diffuse orbital and can take in some of a neighbour's. Places are in Å from the defect's middle. They and the axes are in the Cartesian frame of the primitive cell below. A small v is a vacancy.", "notes": ["In the search this charge was never the lowest, at any Fermi level in the gap, so it would be seen only out of equilibrium, as after light or irradiation."], "structure_in_HSE06": {"in_words": "One As lies on a 6-fold site of Ge, with 6 O at 1.80 to 2.21 Å. One H lies between the sites, with 1 O at 0.99 Å. Those two atoms are 2.52 Å apart.", "atoms_as_element_x_y_z_spin": ["As -0.95 0.10 -0.83 0.32", "H 0.95 -0.10 0.83 0.00", "O 0.20 -0.74 0.87 0.09", "O -1.75 0.91 -2.21 0.05", "O -0.02 -0.80 -2.23 0.11", "O 2.60 0.85 0.72 0.00", "O -2.24 -1.32 -0.73 0.09", "O -1.74 0.91 0.76 0.12", "O 0.48 1.45 -0.73 0.08", "O 0.46 1.43 2.15 0.00", "Ge 1.41 -2.30 0.73 0.00", "O 2.24 -1.36 2.16 0.01", "O 2.18 -1.32 -0.71 0.00", "Ge -0.93 0.09 2.22 0.00", "Ge 1.33 2.34 0.72 0.00"]}, "spin_on_all_atoms_by_element": {"HSE06": {"As": 0.32, "Ge": 0.05, "H": 0.0, "O": 0.63}, "DD-PBE0": {"As": 0.32, "Ge": 0.05, "H": 0.0, "O": 0.63}, "r²SCAN": {"As": 0.31, "Ge": 0.07, "H": 0.0, "O": 0.63}, "PBEsol": {"As": 0.27, "Ge": 0.09, "H": 0.0, "O": 0.64}, "PBEsol on the mesh": {"As": 0.28, "Ge": 0.08, "H": 0.0, "O": 0.64}}, "isotopes": {"⁷⁵As": {"I": "3/2", "γ/2π_MHz/T": 7.315, "Q_barn": 0.314, "natural_abundance_percent": 100.0, "tests_on_radicals": {"with s-like spin": {"all_electron_a_in_HSE06_MHz": 1127, "VASP's_error_percent": {"HSE06": 2, "r²SCAN": -3, "PBEsol": 3}}, "with pure p spin": {"all_electron_a_in_HSE06_MHz": -25.0, "VASP's_error_percent": {"HSE06": 43, "r²SCAN": 218, "PBEsol": -30}}, "VASP's_error_in_b_in_HSE06_percent": 1}}, "¹H": {"I": "1/2", "γ/2π_MHz/T": 42.577, "natural_abundance_percent": 99.9885, "tests_on_radicals": {"with s-like spin": {"all_electron_a_in_HSE06_MHz": 1440, "VASP's_error_percent": {"HSE06": 0, "r²SCAN": 1, "PBEsol": 0}}}}, "¹⁷O": {"I": "5/2", "γ/2π_MHz/T": -5.774, "Q_barn": -0.0256, "natural_abundance_percent": 0.038, "tests_on_radicals": {"with s-like spin": {"all_electron_a_in_HSE06_MHz": -275, "VASP's_error_percent": {"HSE06": 3, "r²SCAN": 15, "PBEsol": 6}}, "with pure p spin": {"all_electron_a_in_HSE06_MHz": -58.8, "VASP's_error_percent": {"HSE06": 5, "r²SCAN": 69, "PBEsol": 19}}, "VASP's_error_in_b_in_HSE06_percent": 2}}, "⁷³Ge": {"I": "9/2", "γ/2π_MHz/T": -1.49, "Q_barn": -0.19, "natural_abundance_percent": 7.73, "tests_on_radicals": {"with s-like spin": {"all_electron_a_in_HSE06_MHz": -209, "VASP's_error_percent": {"HSE06": -3, "r²SCAN": -4, "PBEsol": 0}}, "with pure p spin": {"all_electron_a_in_HSE06_MHz": -60.2, "VASP's_error_percent": {"HSE06": -12, "r²SCAN": -18, "PBEsol": 1}}, "VASP's_error_in_b_in_HSE06_percent": -1}}}, "about_the_shells": "No symmetry was imposed on the runs. The approximate point group has those of the crystal's operations that keep the nearby atoms within 0.07 Å (0.2 Å in a flexible network, if its bonds match), and the main spins and their couplings within 15%, in HSE06 or on a mesh if one was run. Spins and tensors are averaged over it, since the supercell and its k-point often have less symmetry than the defect. Where they split like nuclei by more than that, the group found is too low. A shell is the nuclei of one element that lie about as far from the defect's middle and whose principal values match within about 5% of the largest, by symmetry or by chance. Its values are their mean, and its place, neighbours and axis are those of one of them. Only the defect's own atoms, those with the most spin and the most strongly coupled are given, and none that lies nearly as close to the defect's image in the next cell. The values are for one frozen structure, whose spin can be gathered on fewer atoms than ESR finds. A real centre that hops or tunnels between like distortions shows their average, and one on another of the host's sites may differ.", "approximate_point_group": "C1", "shells": [{"nucleus": "⁷⁵As", "count": 1, "role": "the defect's own and the one with the most spin in HSE06", "place_Å": "-0.95 0.10 -0.83", "neighbours": "6 O at 1.80 to 2.21 Å", "spin_on_each_atom": {"HSE06": 0.318, "DD-PBE0": 0.317, "r²SCAN": 0.307, "PBEsol": 0.272, "PBEsol on the mesh": 0.278}, "spin_in_its_sphere_in_HSE06": {"s": 0.3, "p": 0.03, "d": -0.002}, "isotropic_a_MHz": {"HSE06": 7589, "DD-PBE0": 7600, "r²SCAN": 7024, "PBEsol": 6245, "PBEsol on the mesh": 6394}, "axial_b_MHz": {"HSE06": 36.4, "DD-PBE0": 36.3, "r²SCAN": 34.8, "PBEsol": 23.1, "PBEsol on the mesh": 23.6}, "principal_values_in_HSE06_MHz": [7662, 7558, 7548], "axis_of_b_in_HSE06": "0.53 -0.43 0.73", "quadrupole_coupling_eQVzz/h_MHz": {"HSE06": -49.2, "DD-PBE0": -49.1, "r²SCAN": -45.9, "PBEsol": -38.0, "PBEsol on the mesh": -37.6}, "η_in_HSE06": 0.49}, {"nucleus": "¹H", "count": 1, "role": "the defect's own", "place_Å": "0.95 -0.10 0.83", "from_the_nearest_atom_with_the_most_spin_Å": 2.52, "neighbours": "1 O at 0.99 Å", "spin_on_each_atom": {"HSE06": 0.002, "DD-PBE0": 0.002, "r²SCAN": 0.002, "PBEsol": 0.003, "PBEsol on the mesh": 0.003}, "spin_in_its_sphere_in_HSE06": {"s": -0.002, "p": 0.001}, "isotropic_a_MHz": {"HSE06": -7.26, "DD-PBE0": -7.24, "r²SCAN": -7.61, "PBEsol": -5.37, "PBEsol on the mesh": -5.45}, "axial_b_MHz": {"HSE06": 5.18, "DD-PBE0": 5.18, "r²SCAN": 5.15, "PBEsol": 4.43, "PBEsol on the mesh": 4.5}, "principal_values_in_HSE06_MHz": [-16.7, -8.16, 3.11]}, {"nucleus": "¹⁷O", "count": 1, "place_Å": "-1.74 0.91 0.76", "from_the_nearest_atom_with_the_most_spin_Å": 1.95, "neighbours": "2 Ge at 1.87 to 1.92 Å and 1 As at 1.95 Å", "spin_on_each_atom": {"HSE06": 0.122, "DD-PBE0": 0.122, "r²SCAN": 0.116, "PBEsol": 0.108, "PBEsol on the mesh": 0.11}, "spin_in_its_sphere_in_HSE06": {"s": 0.013, "p": 0.098}, "isotropic_a_MHz": {"HSE06": -113, "DD-PBE0": -113, "r²SCAN": -114, "PBEsol": -98.9, "PBEsol on the mesh": -99.5}, "core's_part_of_a_in_HSE06_MHz": 15.2, "axial_b_MHz": {"HSE06": -20.2, "DD-PBE0": -20.3, "r²SCAN": -19.3, "PBEsol": -16.9, "PBEsol on the mesh": -17.2}, "principal_values_in_HSE06_MHz": [-153, -92.9, -92.3], "axis_of_b_in_HSE06": "-0.41 0.41 0.82", "quadrupole_coupling_eQVzz/h_MHz": {"HSE06": 8.68, "DD-PBE0": 8.67, "r²SCAN": 8.57, "PBEsol": 8.45, "PBEsol on the mesh": 8.41}, "η_in_HSE06": 0.09}, {"nucleus": "¹⁷O", "count": 1, "place_Å": "-2.24 -1.32 -0.73", "from_the_nearest_atom_with_the_most_spin_Å": 1.92, "neighbours": "2 Ge at 1.88 to 1.89 Å and 1 As at 1.92 Å", "spin_on_each_atom": {"HSE06": 0.088, "DD-PBE0": 0.089, "r²SCAN": 0.084, "PBEsol": 0.077, "PBEsol on the mesh": 0.08}, "spin_in_its_sphere_in_HSE06": {"s": 0.013, "p": 0.068}, "isotropic_a_MHz": {"HSE06": -118, "DD-PBE0": -118, "r²SCAN": -118, "PBEsol": -105, "PBEsol on the mesh": -106}, "core's_part_of_a_in_HSE06_MHz": 9.62, "axial_b_MHz": {"HSE06": -14.1, "DD-PBE0": -14.2, "r²SCAN": -13.4, "PBEsol": -11.5, "PBEsol on the mesh": -12.0}, "principal_values_in_HSE06_MHz": [-146, -104, -103], "axis_of_b_in_HSE06": "0.77 0.64 0.04", "quadrupole_coupling_eQVzz/h_MHz": {"HSE06": 8.18, "DD-PBE0": 8.16, "r²SCAN": 8.06, "PBEsol": 7.96, "PBEsol on the mesh": 7.95}, "η_in_HSE06": 0.31}, {"nucleus": "¹⁷O", "count": 1, "place_Å": "0.48 1.45 -0.73", "from_the_nearest_atom_with_the_most_spin_Å": 1.97, "neighbours": "2 Ge at 1.87 to 1.90 Å and 1 As at 1.97 Å", "spin_on_each_atom": {"HSE06": 0.085, "DD-PBE0": 0.085, "r²SCAN": 0.08, "PBEsol": 0.074, "PBEsol on the mesh": 0.076}, "spin_in_its_sphere_in_HSE06": {"s": 0.012, "p": 0.065}, "isotropic_a_MHz": {"HSE06": -110, "DD-PBE0": -110, "r²SCAN": -110, "PBEsol": -97.3, "PBEsol on the mesh": -97.9}, "core's_part_of_a_in_HSE06_MHz": 9.21, "axial_b_MHz": {"HSE06": -13.4, "DD-PBE0": -13.5, "r²SCAN": -12.7, "PBEsol": -10.8, "PBEsol on the mesh": -11.3}, "principal_values_in_HSE06_MHz": [-137, -97.1, -96.2], "axis_of_b_in_HSE06": "0.66 0.75 -0.01", "quadrupole_coupling_eQVzz/h_MHz": {"HSE06": 8.09, "DD-PBE0": 8.08, "r²SCAN": 7.99, "PBEsol": 7.88, "PBEsol on the mesh": 7.86}, "η_in_HSE06": 0.21}, {"nucleus": "¹⁷O", "count": 1, "place_Å": "-0.02 -0.80 -2.23", "from_the_nearest_atom_with_the_most_spin_Å": 1.91, "neighbours": "2 Ge at 1.86 to 1.93 Å and 1 As at 1.91 Å", "spin_on_each_atom": {"HSE06": 0.109, "DD-PBE0": 0.109, "r²SCAN": 0.104, "PBEsol": 0.095, "PBEsol on the mesh": 0.097}, "spin_in_its_sphere_in_HSE06": {"s": 0.011, "p": 0.087}, "isotropic_a_MHz": {"HSE06": -98.0, "DD-PBE0": -98.0, "r²SCAN": -100, "PBEsol": -85.1, "PBEsol on the mesh": -86.0}, "core's_part_of_a_in_HSE06_MHz": 13.6, "axial_b_MHz": {"HSE06": -18.2, "DD-PBE0": -18.3, "r²SCAN": -17.4, "PBEsol": -15.0, "PBEsol on the mesh": -15.4}, "principal_values_in_HSE06_MHz": [-134, -80.0, -79.6], "axis_of_b_in_HSE06": "-0.36 0.37 0.86", "quadrupole_coupling_eQVzz/h_MHz": {"HSE06": 8.4, "DD-PBE0": 8.39, "r²SCAN": 8.29, "PBEsol": 8.2, "PBEsol on the mesh": 8.16}, "η_in_HSE06": 0.12}, {"nucleus": "¹⁷O", "count": 1, "place_Å": "0.20 -0.74 0.87", "from_the_nearest_atom_with_the_most_spin_Å": 2.21, "neighbours": "1 H at 0.99 Å, 2 Ge at 1.95 to 1.98 Å and 1 As at 2.21 Å", "spin_on_each_atom": {"HSE06": 0.089, "DD-PBE0": 0.089, "r²SCAN": 0.088, "PBEsol": 0.082, "PBEsol on the mesh": 0.083}, "spin_in_its_sphere_in_HSE06": {"s": 0.009, "p": 0.071}, "isotropic_a_MHz": {"HSE06": -80.7, "DD-PBE0": -80.5, "r²SCAN": -84.2, "PBEsol": -65.8, "PBEsol on the mesh": -66.0}, "core's_part_of_a_in_HSE06_MHz": 11.7, "axial_b_MHz": {"HSE06": -15.3, "DD-PBE0": -15.4, "r²SCAN": -15.3, "PBEsol": -13.6, "PBEsol on the mesh": -13.8}, "principal_values_in_HSE06_MHz": [-111, -65.4, -65.3], "axis_of_b_in_HSE06": "0.53 -0.23 0.82", "quadrupole_coupling_eQVzz/h_MHz": {"HSE06": 4.39, "DD-PBE0": 4.4, "r²SCAN": 4.18, "PBEsol": 3.62, "PBEsol on the mesh": 3.67}, "η_in_HSE06": 0.82}, {"nucleus": "⁷³Ge", "count": 1, "place_Å": "-3.10 -2.18 -2.18", "from_the_nearest_atom_with_the_most_spin_Å": 3.41, "neighbours": "6 O at 1.85 to 1.91 Å", "spin_on_each_atom": {"HSE06": 0.006, "DD-PBE0": 0.006, "r²SCAN": 0.006, "PBEsol": 0.007, "PBEsol on the mesh": 0.007}, "spin_in_its_sphere_in_HSE06": {"s": 0.004, "p": 0.002, "d": 0.001}, "isotropic_a_MHz": {"HSE06": -15.3, "DD-PBE0": -15.3, "r²SCAN": -19.7, "PBEsol": -23.0, "PBEsol on the mesh": -22.1}, "axial_b_MHz": {"HSE06": -0.38, "DD-PBE0": -0.38, "r²SCAN": -0.35, "PBEsol": -0.33, "PBEsol on the mesh": -0.34}, "principal_values_in_HSE06_MHz": [-16.1, -15.0, -15.0], "axis_of_b_in_HSE06": "0.39 0.46 0.80", "quadrupole_coupling_eQVzz/h_MHz": {"HSE06": 17.2, "DD-PBE0": 17.2, "r²SCAN": 15.8, "PBEsol": 15.3, "PBEsol on the mesh": 15.4}, "η_in_HSE06": 0.54}], "agreement_between_methods": {"about": "Each is against HSE06. The overlap is 1 − Σ|s − s′|/Σ(|s| + |s′|) over all atoms, and is 1 where their spins are the same. The counts and the mean are over the shells above that have a principal value of 5 MHz or more in HSE06, and the mean is of the changes' sizes, in the principal value whose axis lies nearest to that of HSE06's largest. DD-PBE0 has nearly HSE06's share of exact exchange in this host, so their agreement is little test.", "DD-PBE0": {"overlap_of_the_atoms'_spins": 1.0, "shells_with_the_same_sign_of_a": "8 of 8", "same_strongest_shell": true, "mean_change_in_the_largest_principal_value_percent": 0}, "r²SCAN": {"overlap_of_the_atoms'_spins": 0.96, "shells_with_the_same_sign_of_a": "8 of 8", "same_strongest_shell": true, "mean_change_in_the_largest_principal_value_percent": 5}, "PBEsol": {"overlap_of_the_atoms'_spins": 0.9, "shells_with_the_same_sign_of_a": "8 of 8", "same_strongest_shell": true, "mean_change_in_the_largest_principal_value_percent": 19}}, "host_crystal": {"space_group": "P4_2/mnm", "primitive_cell_Å": ["0.0000 0.0000 2.8701", "4.4116 0.0000 0.0000", "0.0000 4.4116 0.0000"], "supercell_matrix": [[3, 0, 2], [-3, 2, 0], [-3, 0, 2]], "nearest_image_Å": 12.3}, "run_times": ["a rough start in PBEsol or PBEsol+U, an HSE06 relaxation, and the couplings in HSE06 and then in the three other methods, and in PBEsol on a mesh, in VASP (145 atoms): 12,478 s on 16 vCPUs (AMD EPYC)."]}